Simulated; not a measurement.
{"formula": "C8H15F6N2P", "space_group": "P2_1/m", "property": "electric field gradients and quadrupole couplings", "method": {"name": "r²SCAN+rVV10", "program": "dft", "known_error": "In our tests on 74 crystals, 83 quadrupole couplings of various elements lay typically 10% from the measured ones, and within 25% four times in five, though small ones can be far off."}, "notes": ["The gradients are for atoms at rest. Vzz is the tensor's principal value of largest size. A coupling is the size of eQVzz/h, for the isotope's tabulated quadrupole moment Q (Stone, IAEA, INDC(NDS)-0833, 2021). A site's number counts its element's sites in the structure's order.", "Our tests had no ²H, and no ¹⁴N in a molecule. Where water or a CH₃, NH₃ or NH₄ group turns, a measured coupling is an average, and can be far smaller.", "The remaining notes are on the crystal's structure and ground state.", "In a crystal of molecules, the gap in r²SCAN+rVV10 was typically 35 to 45% narrower than by G₀W₀ in our tests."], "structure": {"cell": {"a": 7.916, "b": 8.273, "c": 8.987, "beta": 104.5}, "sites": [["C", "2e", -0.0022, 0.25, 0.3479], ["C", "2e", 0.188, 0.25, 0.4378], ["C", "2e", 0.2406, 0.25, 0.1725], ["C", "2e", 0.3674, 0.25, 0.9474], ["C", "2e", 0.478, 0.25, 0.3623], ["C", "2e", 0.5276, 0.25, 0.228], ["C", "4f", 0.2308, 0.0987, 0.5368], ["H", "2e", 0.1068, 0.25, 0.1073], ["H", "2e", 0.2308, 0.25, 0.8855], ["H", "2e", 0.5553, 0.25, 0.4794], ["H", "2e", 0.6541, 0.25, 0.204], ["H", "2e", 0.9176, 0.25, 0.43], ["H", "4f", 0.0335, 0.6425, 0.7243], ["H", "4f", 0.1488, 0.0975, 0.6181], ["H", "4f", 0.2046, -0.0099, 0.4665], ["H", "4f", 0.3671, 0.098, 0.6022], ["H", "4f", 0.4326, 0.1431, 0.9181], ["P", "2e", 0.8084, 0.25, 0.8229], ["N", "2e", 0.2985, 0.25, 0.3252], ["N", "2e", 0.3772, 0.25, 0.1114], ["F", "2e", 0.8333, 0.25, 0.6489], ["F", "2e", 0.7841, 0.25, -0.0038], ["F", "4f", 0.0435, 0.6118, 0.1307], ["F", "4f", 0.34, 0.6118, 0.2258]], "relaxed_in": "r²SCAN+rVV10", "starting_structure": "a measured one from the Crystallography Open Database"}, "values": {"sites": {"C1": {"Vzz_1e21_V_per_m2": 0.93, "asymmetry": 0.3}, "C2": {"Vzz_1e21_V_per_m2": 4.08, "asymmetry": 0.01}, "C3": {"Vzz_1e21_V_per_m2": -2.07, "asymmetry": 0.14}, "C4": {"Vzz_1e21_V_per_m2": 4.1, "asymmetry": 0.12}, "C5": {"Vzz_1e21_V_per_m2": -2.47, "asymmetry": 0.41}, "C6": {"Vzz_1e21_V_per_m2": -2.42, "asymmetry": 0.55}, "C7": {"Vzz_1e21_V_per_m2": 1.0, "asymmetry": 0.32}, "H1": {"Vzz_1e21_V_per_m2": 2.86, "asymmetry": 0.12, "isotope": "2H", "quadrupole_coupling_size_MHz": 0.197, "highest_NQR_line_MHz": 0.154}, "H2": {"Vzz_1e21_V_per_m2": 2.75, "asymmetry": 0.1, "isotope": "2H", "quadrupole_coupling_size_MHz": 0.19, "highest_NQR_line_MHz": 0.147}, "H3": {"Vzz_1e21_V_per_m2": 2.89, "asymmetry": 0.1, "isotope": "2H", "quadrupole_coupling_size_MHz": 0.2, "highest_NQR_line_MHz": 0.155}, "H4": {"Vzz_1e21_V_per_m2": 2.93, "asymmetry": 0.1, "isotope": "2H", "quadrupole_coupling_size_MHz": 0.203, "highest_NQR_line_MHz": 0.157}, "H5": {"Vzz_1e21_V_per_m2": 2.8, "asymmetry": 0.04, "isotope": "2H", "quadrupole_coupling_size_MHz": 0.194, "highest_NQR_line_MHz": 0.147}, "H6": {"Vzz_1e21_V_per_m2": 2.73, "asymmetry": 0.03, "isotope": "2H", "quadrupole_coupling_size_MHz": 0.189, "highest_NQR_line_MHz": 0.143}, "H7": {"Vzz_1e21_V_per_m2": 2.78, "asymmetry": 0.03, "isotope": "2H", "quadrupole_coupling_size_MHz": 0.192, "highest_NQR_line_MHz": 0.146}, "H8": {"Vzz_1e21_V_per_m2": 2.76, "asymmetry": 0.04, "isotope": "2H", "quadrupole_coupling_size_MHz": 0.191, "highest_NQR_line_MHz": 0.145}, "H9": {"Vzz_1e21_V_per_m2": 2.74, "asymmetry": 0.04, "isotope": "2H", "quadrupole_coupling_size_MHz": 0.19, "highest_NQR_line_MHz": 0.144}, "H10": {"Vzz_1e21_V_per_m2": 2.75, "asymmetry": 0.09, "isotope": "2H", "quadrupole_coupling_size_MHz": 0.19, "highest_NQR_line_MHz": 0.147}, "P": {"Vzz_1e21_V_per_m2": 0.38, "asymmetry": 0.09}, "N1": {"Vzz_1e21_V_per_m2": -4.04, "asymmetry": 0.21, "Vzz_axis": "along b", "isotope": "14N", "quadrupole_coupling_size_MHz": 2.0, "highest_NQR_line_MHz": 1.6}, "N2": {"Vzz_1e21_V_per_m2": -4.38, "asymmetry": 0.03, "Vzz_axis": "along b", "isotope": "14N", "quadrupole_coupling_size_MHz": 2.17, "highest_NQR_line_MHz": 1.64}, "F1": {"Vzz_1e21_V_per_m2": 18.7, "asymmetry": 0.02}, "F2": {"Vzz_1e21_V_per_m2": 19.1, "asymmetry": 0.03}, "F3": {"Vzz_1e21_V_per_m2": 19.0, "asymmetry": 0.03}, "F4": {"Vzz_1e21_V_per_m2": 19.1, "asymmetry": 0.02}}}, "ground_state": {"method": "r²SCAN+rVV10", "program": "dft", "energy_above_hull_meV_per_atom": 101, "magnetic_order": "none"}, "notes_on_the_results": {"notes": ["By Löwdin's projections, N1's p orbital along the axis of Vzz holds 1.42 electrons, and the two across it 1.20 each on average; N2's p orbital along the axis of Vzz holds 1.43 electrons, and the two across it 1.19 each on average. These counts move charge from anions to cations, so they compare only between sites with like neighbours, and to about 0.03 electron. In our tests such counts followed large changes of a gradient, but not always those of about 10%.", "The remaining notes are on the crystal's structure and ground state.", "Its volume ends 7% smaller than in the measured structure from which it began. The calculation leaves out thermal and zero-point expansion."]}, "run_times": {"this_property": ["r²SCAN+rVV10 single point with electric field gradients (64 atoms, 72 k-points): 18 s on 16 vCPUs (AMD EPYC).", "r²SCAN+rVV10 single point (64 atoms, 72 k-points): 22 s on 16 vCPUs (AMD EPYC).", "Together these used 11 vCPU-minutes."]}}